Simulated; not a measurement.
{"formula": "LaRhPdSnSb", "space_group": "P4/nmm", "property": "plasma frequency and Fermi velocity", "method": {"name": "r²SCAN", "program": "The DFT code and BoltzTraP2 26.3.1", "known_error": "In our tests on 28 metals, its plasma frequencies missed the measured ones by 13% in the median and were mostly too high, most of all in the magnets Fe and FeSn, at 1.7 and 2.6 times the measured."}, "notes": ["BoltzTraP2 interpolated the bands from 594 irreducible k-points. The sums over the Fermi surface are at 300 K, without spin–orbit coupling. The plasma frequency is Drude's, unscreened. All electrons are taken to have one mean free path λ, which isn't calculated. Correlations that make electrons heavier are left out.", "These are the figures of the magnetic order that is given, and can change much with that order.", "The remaining notes are on the crystal's structure and ground state.", "The magnetic orders were compared without spin–orbit coupling, which is strong on Rh, and can change which is lowest."], "caution": "The crystal's structure or ground state is in some doubt; see the notes after the results.", "values": {"plasma_frequency_eV": 4.26, "rms_fermi_velocity_1e5_m_per_s": 5.67, "resistivity_times_mean_free_path_1e-16_ohm_m2": 16.2, "lowest_plasma_frequency_eV": 4.09, "highest_plasma_frequency_eV": 4.35, "resistivity_times_mean_free_path_along_best_axis_1e-16_ohm_m2": 15.2, "resistivity_times_mean_free_path_along_worst_axis_1e-16_ohm_m2": 18.8, "spin_polarisation_of_current_percent": 5}, "structure": {"origin_choice": 2, "cell": {"a": 4.482, "c": 11.027}, "sites": [["La", "2c", 0.25, 0.25, 0.2382], ["Rh", "2a", 0.75, 0.25, 0], ["Pd", "2c", 0.25, 0.25, 0.6367], ["Sn", "2b", 0.75, 0.25, 0.5], ["Sb", "2c", 0.25, 0.25, 0.8734]], "relaxed_in": "r²SCAN", "starting_structure": "a calculated one from the Open Quantum Materials Database"}, "ground_state": {"method": "r²SCAN", "program": "dft", "energy_above_hull_meV_per_atom": 33, "magnetic_order": "ferromagnetic", "kind_of_order_is_decided_in_this_method": false}, "notes_on_the_results": {"notes": ["The plasma frequency is 4.35 eV in the ab plane and 4.09 along c, with a root mean square of 4.26.", "The resistivity times λ is 15.2 × 10⁻¹⁶ Ω m² in the ab plane and 18.8 along c, with a harmonic mean of 16.2.", "The mean plasma frequency is 3.09 eV for the majority spin and 2.93 eV for the minority spin, which add in squares. In these sums the two spins have 0.26 and 0.22 states per eV and atom, with root-mean-square velocities of 5.63 and 5.71 × 10⁵ m/s. With one relaxation time, the current's spin polarisation is 5%, in favour of the majority spin.", "The remaining notes are on the crystal's structure and ground state.", "The magnetic order is undecided, since the lowest states are too close to rank with confidence. DFT often gives a metal weak moments that the real one lacks, so this one's may not be real."]}, "run_times": {"this_property": ["r²SCAN single point with band energies, 7 runs (10 atoms, 512 k-points, spin-polarised): from 19 s (bands at 50 k-points) to 61 s (bands at 320 k-points) on 16 vCPUs (AMD EPYC), summing to 4.6 min.", "BoltzTraP2, band interpolation and Boltzmann transport, 4 runs (10 atoms, 13 bands): from 5 s (50 irreducible k-points) to 8 s (594 irreducible k-points) on 4 vCPUs (AMD EPYC), summing to 27 s.", "Together these used 75 vCPU-minutes."]}}